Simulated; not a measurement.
{"formula": "MgCuAu2", "space_group": "P4/mmm", "property": "Bader charges", "method": {"name": "r²SCAN, with Bader's analysis of the density", "program": "our DFT code", "known_error": "In our tests on over 100 crystals, our DFT code's and VASP's mean charges of an element differed by 0.01 e in the median, and by about 0.3 e at most, in perchlorates, where our DFT code's match a calculation with all the electrons."}, "notes": ["A Bader charge is not an oxidation state: in a salt it's usually smaller, and in an alloy it also counts how the atoms share the space.", "Our own script averages the atoms' charges, and gives any maximum of the density on a bond between two like atoms of a non-metal or metalloid to those atoms.", "Electrons between the atoms, as in an electride, count as an atom's unless the density has a maximum there.", "The values leave out spin–orbit coupling."], "structure": {"cell": {"a": 4.151, "c": 3.667}, "sites": [["Mg", "1a", 0, 0, 0], ["Cu", "1c", 0.5, 0.5, 0], ["Au", "2e", 0, 0.5, 0.5]], "relaxed_in": "r²SCAN", "starting_structure": "a calculated one from the Alexandria database"}, "values": {"mean_charges_e": {"Mg": 1.63, "Cu": 0.16, "Au": -0.89}, "mean_basin_volumes_Å3": {"Mg": 5.3, "Cu": 12.9, "Au": 22.4}}, "ground_state": {"method": "r²SCAN", "program": "our DFT code", "energy_above_hull_meV_per_atom": 27, "magnetic_order": "none"}, "run_times": {"this_property": ["Our DFT code, r²SCAN single point with Bader charges (4 atoms, 3,146 k-points): 21 s on 4 vCPUs (AMD EPYC)."]}}